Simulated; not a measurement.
{"formula": "Y2Fe3CoSi4", "space_group": "P-4m2", "property": "magnetocrystalline anisotropy and orbital moments", "method": {"name": "r²SCAN with spin–orbit coupling, in the projected form, by second variation, summed by tetrahedra", "program": "dft", "known_error": "On 20 ferromagnetic metals in our tests, given their measured structures and orders, it had the measured easy direction for 16 and the anisotropy constant within a factor of two for 10, but another order can reverse its sign. r²SCAN has no unique form for spins that can tilt. On 60 random magnets with small cells, in the DFT code but with smearing, older PAW data and coarser k-meshes, the spin–orbit part in its multicollinear form, which we trust less, differed from the projected form's by a median of 21%, and had the other sign for 6. In the projected form, second variation came within 10% of self-consistent runs for 56 of the 58 of those that had both."}, "notes": ["These values belong to the calculated collinear order, which may well not be the real one, and another order would have others.", "In the calculated order, spins are parallel out to 3.90 Å, and opposed in all of the Fe2–Fe3 pairs at 4.97 Å and in none of the Fe1–Fe1 pairs at 5.52 Å. An element's sites are numbered as they come in the structure. The real crystal's pattern can be another.", "The anisotropy is for 0 K, and includes the dipolar energy. We haven't tested the orbital moments against measurements.", "The remaining notes are on the crystal's structure and ground state.", "r²SCAN puts the magnetic metals Cr, Fe and Co too low in energy beside many of their compounds, so one that has been made can seem unstable, most of all where that element is among its competing phases.", "r²SCAN can give a metal moments that are too large, or that the real one lacks, and can choose the wrong order."], "caution": "The crystal's structure or ground state is in some doubt; see the notes after the results.", "values": {"anisotropy_constant_MJ_per_m3": -0.38, "anisotropy_energy_meV_per_magnetic_atom": -0.12, "easy_plane_at_right_angles_to": "c", "direction_is_clear_of_the_k_point_error": true, "field_that_turns_it_out_of_the_plane_T": 2.7, "spin_magnetisation_T": 0.35, "orbital_moments_μB": {"spins along c": {"Fe1": 0.068, "Fe2": 0.069, "Fe3": 0.021, "Co": 0.028, "Si2": -0.002}, "spins along a": {"Fe1": 0.065, "Fe2": 0.067, "Fe3": 0.036, "Co": 0.023, "Si2": -0.002}}}, "structure": {"cell": {"a": 3.9, "c": 9.944}, "sites": [["Y", "2g", 0, 0.5, 0.262], ["Fe", "1a", 0, 0, 0], ["Fe", "1b", 0.5, 0.5, 0], ["Fe", "1c", 0.5, 0.5, 0.5], ["Co", "1d", 0, 0, 0.5], ["Si", "2g", 0, 0.5, 0.6133], ["Si", "2g", 0, 0.5, 0.8621]], "relaxed_in": "r²SCAN", "starting_structure": "a guess, made by putting other elements into another crystal's structure, and relaxing or resizing it with learned potentials"}, "ground_state": {"method": "r²SCAN", "program": "dft", "energy_above_hull_meV_per_atom": 23, "magnetic_order": "ferrimagnetic", "kind_of_order_is_decided_in_this_method": false}, "notes_on_the_results": {"notes": ["Spin–orbit coupling is added to the collinear state by second variation. In r²SCAN the spin moments within atomic spheres are Fe1 2.56, Fe2 2.52, Fe3 −0.82, Co 0.52, Si2 −0.07 μB. The magnetic atoms are taken to be those of Fe1, Fe2 and Fe3.", "The spins lie in the plane at right angles to c. Along c they cost 0.120 meV per magnetic atom more, so K = −0.380 MJ/m³, to within about 0.038 from the k-points and how they are summed.", "In meV per magnetic atom, the energy along a less that along c is made of −0.072 from spin–orbit coupling in second variation with smearing, +0.004 from removing the smearing and −0.052 from the dipolar fields between the atoms (without a sample's shape). Half the change in each element's spin–orbit energy is Y −0.030, Fe −0.048, Co +0.004, Si +0.002. That splits what two elements cause together equally between them, and would add up to the first part if second order were exact.", "Orbital moments are means over a site's atoms, projected on orthogonalised (Löwdin) atomic orbitals, in second variation, and positive where parallel to the atom's spin.", "As a magnet it has no easy axis, and so no magnetic hardness.", "The dipolar part is summed over the spin density of the run without spin–orbit coupling. It leaves out each atom's field on itself, taking an atom to be all the points that lie nearest to it. With touching spheres as the atoms, it would be −0.051 meV per magnetic atom, in place of −0.052.", "In its projected form, r²SCAN sees the spin density only along the direction that is being tested, so a tilt of the spins away from that direction has no exchange field.", "The moments in this calculation differ from the ground state's by up to 0.12 μB, so it may be in another electronic state, with another anisotropy.", "The finest k-mesh has 2,304 points. The directions' energies are summed on it by tetrahedra, which have no smearing but converge more slowly with the k-mesh. The density, the spin and orbital moments and the elements' shares have a Gaussian smearing of 0.1 eV. The PAW data and the cutoff, of 561 eV, are the defaults of the DFT code.", "The remaining notes are on the crystal's structure and ground state.", "The magnetic order is undecided, since the lowest states are too close to rank with confidence."]}, "run_times": {"this_property": ["r²SCAN single point (10 atoms, 288 k-points, spin-polarised): 59 s on 4 vCPUs (Intel Xeon).", "NumPy and SciPy, dipolar sum over the spin density: 6 s on 4 vCPUs (Intel Xeon).", "r²SCAN single point with force-theorem magnetic anisotropy, continued from the converged state (10 atoms, 288 k-points, 2,304-point k-mesh for the non-self-consistent bands, spin-polarised): 4.7 min on 4 vCPUs (Intel Xeon).", "Together these used 23 vCPU-minutes."]}}